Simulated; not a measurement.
{"formula": "C14H14O3S", "space_group": "P-1", "property": "orbital make-up of the electronic states", "method": {"name": "r²SCAN+rVV10, with Löwdin's projections of the states", "program": "our DFT code", "known_error": "In our tests on 61 crystals, our DFT code and VASP agreed within 0.05 eV on a centre and 1 point on a share nine times in ten, but another choice of orbitals often changes a share by 10 to 60% of itself, and typically moves a centre by 0.1 eV, or by 0.3 for an early metal's d and 0.7 for a metal's p."}, "notes": ["Our DFT code projects the states on free atoms' orbitals, made orthogonal by Löwdin's method, and our own script averages over energy, so counts and shares are approximate.", "A shell's centre is the mean energy of the middle 80% of its filled states, over all its element's atoms, and its marks are the means around their 10% and 90% points. Its count includes its share of the bonds, so a formally empty shell has one too.", "What a shell has below the lowest energy that is counted, as in the 2s bands of N, O and F, is left out, so its count can be short.", "Energies are from the valence-band top, and states are counted down to −12 eV. A shell may have gaps between its marks, so its centre is a mean and needn't be a level. Weight in a distant band can pull a mark far out, and the centre too.", "The shares of the highest filled and the lowest empty state are means over any states that are degenerate with them. Those within 0.3 eV can differ, since a flatter band nearby can outweigh that state.", "The rest of the states lies in shells that aren't named, such as most elements' outer s, or in no orbital, as between the atoms.", "The remaining notes are on the crystal's structure and ground state.", "In a crystal of molecules, the gap in r²SCAN+rVV10 was typically 35 to 45% narrower than by G₀W₀ in our tests."], "structure": {"cell": {"a": 6.862, "b": 8.09, "c": 10.791, "alpha": 78.54, "beta": 84.48, "gamma": 84.99}, "sites": [["C", "2i", 0.0206, 0.2542, 0.0384], ["C", "2i", 0.0421, 0.7211, 0.7289], ["C", "2i", 0.0544, 0.7688, 0.0732], ["C", "2i", 0.0677, 0.1766, 0.831], ["C", "2i", 0.1096, 0.6869, 0.8606], ["C", "2i", 0.1279, 0.6814, 0.5004], ["C", "2i", 0.1477, 0.6084, 0.6418], ["C", "2i", 0.2229, 0.2199, 0.0494], ["C", "2i", 0.2613, 0.8277, 0.4606], ["C", "2i", 0.2686, 0.1452, 0.8424], ["C", "2i", 0.2901, 0.6094, 0.8847], ["C", "2i", 0.3448, 0.1686, 0.9519], ["C", "2i", 0.367, 0.5837, 0.6557], ["C", "2i", 0.4303, 0.5603, 0.7883], ["H", "2i", 0.0059, 0.1577, 0.7464], ["H", "2i", 0.0242, 0.277, 0.5174], ["H", "2i", 0.0618, 0.8554, 0.6894], ["H", "2i", 0.088, 0.4841, 0.6675], ["H", "2i", 0.1149, 0.2933, 0.2681], ["H", "2i", 0.1757, 0.5828, 0.4457], ["H", "2i", 0.2096, 0.7442, 0.0851], ["H", "2i", 0.1959, 0.948, 0.4814], ["H", "2i", 0.2886, 0.2386, 0.1323], ["H", "2i", 0.3207, 0.847, 0.362], ["H", "2i", 0.3376, 0.5813, 0.9801], ["H", "2i", 0.3623, 0.1017, 0.7669], ["H", "2i", 0.4319, 0.4788, 0.6123], ["H", "2i", 0.5009, 0.1469, 0.9619], ["O", "2i", 0.3557, 0.2726, 0.5151], ["O", "2i", 0.4008, 0.4974, 0.1918], ["O", "2i", 0.4764, 0.8962, 0.6376], ["S", "2i", 0.4666, 0.7723, 0.5586]], "relaxed_in": "r²SCAN+rVV10", "starting_structure": "a measured one from the Crystallography Open Database"}, "values": {"filled_shells": {"C 2p": {"electrons_per_atom": 2.8, "centre_eV": -4.62, "lower_mark_eV": -8.9, "upper_mark_eV": -1.1}, "H 1s": {"electrons_per_atom": 0.7, "centre_eV": -5.27, "lower_mark_eV": -9.2, "upper_mark_eV": -2.5}, "O 2p": {"electrons_per_atom": 4.7, "centre_eV": -3.43, "lower_mark_eV": -6.8, "upper_mark_eV": -0.8}, "S 3p": {"electrons_per_atom": 1.7, "centre_eV": -6.67, "lower_mark_eV": -9.3, "upper_mark_eV": -4.3}}, "shares_within_0.3_eV_of_the_valence_band_top_percent": {"C 2p": 64, "O 2p": 33, "H 1s": 1, "the rest": 2}, "shares_within_0.3_eV_of_the_conduction_band_bottom_percent": {"C 2p": 76, "O 2p": 16, "H 1s": 3, "S 3p": 1, "the rest": 3}, "shares_of_the_highest_filled_state_percent": {"C 2p": 85, "O 2p": 13, "H 1s": 1, "the rest": 1}, "shares_of_the_lowest_empty_state_percent": {"C 2p": 77, "O 2p": 15, "H 1s": 3, "S 3p": 1, "the rest": 3}}, "ground_state": {"method": "r²SCAN+rVV10", "program": "our DFT code", "energy_above_hull_meV_per_atom": 191, "magnetic_order": "none"}, "notes_on_the_results": {"notes": ["The remaining notes are on the crystal's structure and ground state.", "Its volume ends 6% smaller than in the measured structure from which it began. The calculation leaves out thermal and zero-point expansion."]}, "run_times": {"this_property": ["Our DFT code, r²SCAN+rVV10 single point with density of states (64 atoms, 48 k-points, 336-point k-mesh for the density of states): 3.4 min on 16 vCPUs (Intel Xeon)."]}}